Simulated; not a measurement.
{"formula": "Sr6Ag2In", "space_group": "Immm", "property": "Bader charges", "method": {"name": "r²SCAN, with Bader's analysis of the density", "program": "our DFT code", "known_error": "In our tests on over 100 crystals, our DFT code's and VASP's mean charges of an element differed by 0.01 e in the median, and by about 0.3 e at most, in perchlorates, where our DFT code's match a calculation with all the electrons."}, "notes": ["Sites are numbered by element in the order of the structure's list, and are given only where an element's atoms differ by 0.05 e or more.", "A Bader charge is not an oxidation state: in a salt it's usually smaller, and in an alloy it also counts how the atoms share the space.", "Our own script averages the atoms' charges, and gives any maximum of the density on a bond between two like atoms of a non-metal or metalloid to those atoms.", "Electrons between the atoms, as in an electride, count as an atom's unless the density has a maximum there."], "caution": "Some of these results are doubtful; see the notes after them.", "values": {"mean_charges_e": {"Sr": null, "Ag": -1.71, "In": -2.49}, "charges_of_unlike_sites_e": {"In1": -2.79, "In2": -2.18}, "mean_basin_volumes_Å3": {"Sr": 28.0, "Ag": 46.9, "In": 70.3}, "electrons_outside_the_atoms_per_formula_unit": null}, "structure": {"cell": {"a": 10.525, "b": 11.201, "c": 11.745}, "sites": [["Sr", "8l", 0, 0.3146, 0.2454], ["Sr", "8m", 0.1928, 0, 0.1641], ["Sr", "8n", 0.2805, 0.3225, 0], ["Ag", "4g", 0, 0.1742, 0], ["Ag", "4i", 0, 0, 0.3792], ["In", "2b", 0, 0.5, 0.5], ["In", "2d", 0.5, 0, 0.5]], "relaxed_in": "r²SCAN", "starting_structure": "a calculated one from the Alexandria database"}, "ground_state": {"method": "r²SCAN", "program": "our DFT code", "energy_above_hull_meV_per_atom": 27, "magnetic_order": "none"}, "notes_on_the_results": {"notes": ["The density has maxima away from the nuclei, whose 0.65 electrons per formula unit belong to no atom.", "Some are so faint that a small change of the density could remove them. Sr has +1.09 e with them and about +0.98 without, so its charge is not settled.", "The basins leave out 4% of the cell, where the density is under 0.001 electrons per bohr³ or belongs to no atom."]}, "run_times": {"this_property": ["Our DFT code, r²SCAN single point with Bader charges (18 atoms, 5×5×5 k-mesh): 32 s on 16 vCPUs (Intel Xeon)."]}}